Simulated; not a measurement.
{"formula": "KY3F10", "space_group": "Fm-3m", "property": "point defect", "of": {"defect": "O on F's site", "site": ["F", "32f", 0.3879, 0.3879, 0.3879]}, "method": {"name": "r²SCAN supercell at one k-point, searched from several starting structures in PBEsol, relaxed in VASP, given its energies by single points in our DFT code, corrected for its size, and set against HSE06's band edges", "program": "VASP 6.6.1 for the supercells' structures, with our DFT code for their energies, our DFT code for the band edges and the permittivity, and pydefect 0.10.1 for the correction", "known_error": "Twenty-four acceptors' levels were 0.26 eV from measured ones on average, and mostly too deep; formation energies were 0.5 eV off for Schottky and Frenkel pairs, nearly all in halides, and a like calculation of neutral oxygen vacancies was 0.8 eV off. All those tests but the oxygen vacancies' had VASP's energies for the supercells, and not our DFT code's. The cells weren't relaxed again in our DFT code, which would usually change the energies only slightly. A capture's relaxation and emission peak are more sensitive to that."}, "notes": ["The remaining notes are on the crystal's structure and ground state.", "The gap of a halide in r²SCAN is typically 25 to 35% too narrow, by our tests."], "caution": "Some of these results are doubtful; see the notes after them.", "structure": {"cell": {"a": 11.54}, "sites": [["K", "8c", 0.25, 0.25, 0.25], ["Y", "24e", 0.2599, 0, 0], ["F", "32f", 0.3879, 0.3879, 0.3879], ["F", "48h", 0, 0.1659, 0.1659]], "relaxed_in": "r²SCAN", "starting_structure": "a measured one from the Crystallography Open Database"}, "values": {"host_band_gap_eV": 9.16, "stable_charges": [3, 2, 1, 0, -1], "transition_levels": [{"charges": "+3/+2", "above_valence_band_eV": 0.42, "below_conduction_band_eV": 8.74}, {"charges": "+2/+1", "above_valence_band_eV": 1.55, "below_conduction_band_eV": 7.61}, {"charges": "+1/0", "above_valence_band_eV": 1.63, "below_conduction_band_eV": 7.53}, {"charges": "0/-1", "above_valence_band_eV": 3.48, "below_conduction_band_eV": 5.68}], "formation_energy_with_fermi_level_at_valence_band_top_eV": {"+3": -1.54, "+2": -1.12, "+1": 0.43, "0": 2.06, "-1": 5.54}, "formation_energy_with_fermi_level_in_mid_gap_eV": 0.96, "growth_for_these_energies": {"favours_the_defect": "most", "chemical_potentials_from_elements_at_0_K_eV": {"O": -1.1, "F": -3.2}, "in_equilibrium_with": ["O₂ gas at 1000 K and 1 bar", "solid KY₂F₇ from the Materials Project", "solid Y₃O₂F₅ (structure by analogy)"]}, "unpaired_electrons": {"+3": 0, "+2": 1, "+1": null, "0": 1, "-1": 0}, "capture_of_a_carrier": {"charge_before": 0, "captures": "electron", "zero_phonon_line_eV": 5.68, "relaxation_energy_eV": null, "mean_phonon_energy_meV": null, "huang_rhys_factor": null, "classical_barrier_to_nonradiative_capture_eV": null, "emission_peak_if_radiative_eV": null, "emission_width_at_300_K_eV": null}}, "ground_state": {"method": "r²SCAN", "program": "our DFT code", "energy_above_hull_meV_per_atom": 0, "magnetic_order": "none"}, "notes_on_the_results": {"notes": ["Charges from +3 to −1 were calculated, in a supercell of 112 atoms whose images lie 11.5 Å apart. There, at one mean-value k-point, away from Γ, VASP relaxed 22 defect structures with PBEsol, and then, with r²SCAN, the best at each charge that the defect held. A relaxation stops, often at its first step in the second functional, once it is predicted to gain under 4 meV more in the first or 8 meV in the second, and that gain is counted. One that runs out of steps may have up to 50 meV left. The size correction (after Kumagai and Oba) uses a static permittivity of 9.4. Of two sites it is on the one that is lowest at a charge of −1, by 0.67 eV in PBEsol. Its other charges were started only there, and on another site its levels may differ.", "Aligned by the mean electrostatic potential, HSE06's valence-band top lies 1.06 eV below r²SCAN's, and its conduction-band bottom 0.46 eV above r²SCAN's, whose gap is 7.64 eV with the supercell's settings. Unless it is said below, a deep level stays put while those edges move, so its depth changes by that edge's shift.", "The formation energies and levels are from single points in our DFT code with r²SCAN, at the same k-point, on the structures that VASP relaxed: the perfect cell's and the defect's at charges of +3, +2, +1, 0 and −1. The elements' energies are our DFT code's too, as the chemical potentials are. The structures, the spins, the orbitals that decide which states count and the relaxation that follows a capture are VASP's. So are r²SCAN's own gap and band edges above, and the energy by which the perfect crystal traps a carrier, which therefore compares only roughly with the energies here.", "At a charge of −1, it has 3 Y at 2.18 Å, 3 F at 2.64 Å and 1 K at 2.76 Å, where F had 3 Y at 2.35 Å, 3 F at 2.59 Å and 1 K at 2.76 Å. At a charge of 0, with one unpaired electron and 86% of the atoms' spin on one O, it has 3 Y at 2.36 Å, 3 F at 2.56 Å and 1 K at 2.85 Å, where F had 3 Y at 2.35 Å, 3 F at 2.59 Å and 1 K at 2.76 Å. At a charge of +1, with two unpaired electrons and 77% of the atoms' spin on one O, it has 5 F at 2.15 to 2.68 Å, 2 Y at 2.44 Å and 1 K at 2.90 Å, where F had 3 Y at 2.35 Å, 3 F at 2.59 Å and 1 K at 2.76 Å (of which 1 Y is now 2.92 Å away), and lies 0.4 Å off the site. At a charge of +2, with one unpaired electron and 65% of the atoms' spin on one O, it has 2 F at 1.41 to 2.72 Å, 1 Y at 2.47 Å and 1 K at 2.65 Å, where F had 3 Y at 2.35 Å, 3 F at 2.59 Å and 1 K at 2.76 Å (of which 2 Y are now 3.30 to 3.91 Å away and 2 F are now 3.29 to 3.77 Å away), and lies 1.6 Å off the site. At a charge of +3, it has 3 F at 1.44 to 2.63 Å and 1 K at 2.74 Å, where F had 3 Y at 2.35 Å, 3 F at 2.59 Å and 1 K at 2.76 Å (of which 3 Y are now 3.03 to 4.53 Å away and 2 F are now 4.02 to 4.07 Å away), and lies 2.0 Å off the site.", "At a charge of 0 the defect can capture an electron from the conduction-band bottom, which frees 5.68 eV. The energy that the atoms then give to phonons is too sensitive to the small forces that were left on the initial structure, so it isn't given, and nor is what follows from it. Any error in HSE06's gap passes into these energies. The electron is taken from its band's edge, though by this method it first traps itself in this crystal, by 1.15 eV, which would lower the zero-phonon line by as much.", "The spin isn't settled, since with no unpaired electrons the charge of +1 lies only about 0.02 eV higher than with two.", "F₂ and O₂ are taken as no richer than at 1000 K and 1 bar, and all else is at 0 K. With the Fermi level less than 0.56 eV above the valence-band top, or less than 3.62 eV below the conduction-band bottom, its energy is below zero, so it would form until it had pushed the Fermi level back.", "The size correction reaches 1.6 eV, so the energy at a charge of +3 is less sure. The level (+3/+2) lies inside r²SCAN's own valence band, and would leave the gap if it moved with that edge to HSE06's. By this method, the last hole at a charge of +3, +2 and +1 is bound hardly more deeply, if at all, than one that traps itself in the perfect crystal, which gains 1.94 eV with its self-interaction avoided. So it may belong or pass to the host, and those charges may not be stable. The charge +1 is stable by only 0.04 eV, which is within this method's error, so it may not be stable at all. Each charge's spin was chosen at a k-point that splits degenerate levels, and in PBEsol unless another came close there, so a higher one may be the true one. At a charge of +3 it has moved so far that it is really an interstitial beside a vacancy. Only the nearest neighbours are listed, so longer bonds may be left out. HSE06 often makes so wide a gap too narrow, by a few tenths of an eV or, in the widest, by over 2 eV, so levels may lie further from one edge or both than is given, and one just inside the true gap may be missed. The edges' error also passes into the formation energies of charged states, and of those with a shallow or localised carrier."]}, "run_times": {"this_property": ["Our DFT code, r²SCAN single point (28 atoms, 3×3×3 k-mesh): 7 s on 4 vCPUs (AMD EPYC).", "Our DFT code, HSE06 single point (28 atoms, 16 k-points): 31 s on 16 vCPUs (AMD EPYC).", "Our DFT code, r²SCAN single point with band energies (28 atoms, 4×4×4 k-mesh, bands at 4 k-points): 10 s on 4 vCPUs (AMD EPYC).", "Our DFT code, r²SCAN DFPT Γ-point phonons, permittivity and Born charges with their ground state (28 atoms, 3×3×3 k-mesh, further k-points of its own for the field's response): 38 s on 16 vCPUs (AMD EPYC).", "pydefect, finite-size charge corrections, 26 runs: 2 to 4 s each on 4 vCPUs, summing to 73 s.", "Our DFT code, r²SCAN single point, 6 runs (112 atoms, 1 k-point): from 31 s (charged cell) to 1.8 min on 4 vCPUs (Intel Xeon), summing to 6.3 min.", "Its runs, timed or not, include those on the perfect crystal, and any on an element, but not those behind its hull of competing phases."]}}